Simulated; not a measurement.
{"series": "Selective deposition: a molecule's loss from a layer of SiMe₂(NMe₂)₂ [bis(dimethylamino)dimethylsilane] on bare Pt(111), by each co-reactant", "what_changes": "the co-reactant", "about": "These values are gathered from the members' own records, and the series may have further members that aren't given here. A pair of members is compared in the methods that have both. The methods disagree on it if two put it in opposite orders, each by more than any stated margin, and it's otherwise too close to tell if one is within that margin. Signs are counted likewise. A percentage is null where the mean size is within the margin. Agreement between methods doesn't show that they're right.", "quantities": [{"quantity": "the energy of the fastest reaction's top, from the reactants, in eV", "methods_and_checks": ["Each member is the first loss from one small, full layer, of a molecule from its better-held half (or of the nearest pairs, for a disulfide). A molecule's going back as it came is left out of the losses by heat. Which sorts were searched depends on what lies near those molecules, such as a proton of the face's, so a difference between members may be their packings' doing. A lower path, or another reaction altogether, may exist. Plane-wave PAW DFT on slabs in the DFT code. Learned potentials proposed the structures, r²SCAN+rVV10 converged them, and any other method is a single point on those. Energies have no zero-point terms. The fastest of the searched reactions is taken for each member, by transition-state theory at 250 °C and 10 Pa, so its sort can change along the series. No rate can exceed the gas's collisions with a site. A star marks what is bound to the surface, and an amorphous face is one small patch, whose sites may not be typical. A product can fall back until its by-product leaves, or until a further step uses it up, which is assumed to take a second. An H atom that splits off an arriving molecule on a metal is assumed not to return. This method's transition states missed our check against measurements: r²SCAN+rVV10 put 18 of 19, mostly of small molecules on silicon and metals, lower against the gas than experiments do, and was off by 0.38 eV on average (76% of their mean size, or 3.7 decades in a rate at 250 °C), and rev-vdW-DF2 by 0.30 eV (59%). A second check judged r²SCAN+rVV10's mean errors by pass marks that we fixed beforehand. Its measurements are mostly of small molecules, and its desorptions mostly of weakly bound ones, near 200 K. The 55 free-energy barriers to desorption from metals were 22% off, mostly too high, which passes, but is no better than guessing one value for all (rev-vdW-DF2 was 30% off, mostly too low, and misses). Without Au and Ag r²SCAN+rVV10's error is 32%, which would miss. The 31 on bare oxides and graphite were 18% off, which passes (rev-vdW-DF2 was 29% off, and misses). The 20 prefactors of desorption were 1.5 decades off, mostly too high, which only just passes, but is no better than guessing one value for all. The 16 free-energy barriers to a first reaction on metals were 26% off, mostly too low, which misses (rev-vdW-DF2 was 26% off, mostly too low, and misses). The 14 free-energy barriers to a layer's decomposition on metals were 51% off, mostly too high, which misses, and is no better than guessing one value for all (rev-vdW-DF2 was 50% off, and misses). The worst was four times too high, in a perfect layer that left its fragments no free site, and 3 more layers gave no value. The 10 chances that a precursor reacts at a collision were 4.2 decades off, too high in 8, which misses, and is no better than guessing one value for all (rev-vdW-DF2 was 4.0 decades off, too high in 8, and misses). About half of those references are our estimates from the dose that saturates a face, whereas the calculation is for its best site. The 12 chances that H₂ or CH₄ reacts at a collision with a metal were 1.6 decades off, too high in 12, which passes (rev-vdW-DF2 was 1.0 decades off, too high in 10, and passes). The 43 full layers' densities were 27% off, which misses. On metals the outcome was right for 42 of 43 molecules that react on heating, and 18 of 27 that leave whole, which misses. Another 5 of its slowest cases hadn't ended. No rate was checked for a precursor of Mo, Ru or Hf, on a native oxide, or for any precursor on a layer. These are calculated steps on ideal slabs, and no forecast of whether or where a film grows, even where the methods agree. A rule that we built on such steps called 22 of 50 published cases of selective deposition rightly (44%), where always saying “no selectivity” gets 25."], "members": [{"member": "H₂ [hydrogen]", "note": "C₆H₁₇N₂Si* + H₂ → SiMe₂(NMe₂)₂ + H*. In r²SCAN+rVV10 its products lie 0.83 eV above that top, which can matter more to its rate. Its cell is the wider one. The layer is crowded, in that its weakest molecule gains 0.8 eV less than a lone one in r²SCAN+rVV10. Any one molecule's loss can relieve that, so a fast loss may only thin the layer.", "r²SCAN+rVV10": 0.08, "rev-vdW-DF2": 0.26, "optB88-vdW": 0.37}, {"member": "H₂O [water]", "note": "C₆H₁₇N₂Si* + H₂O → SiMe₂(NMe₂)₂ + OH*. In r²SCAN+rVV10 its products lie 0.89 eV above that top, which can matter more to its rate. Its cell is the wider one. The layer is crowded, in that its weakest molecule gains 0.8 eV less than a lone one in r²SCAN+rVV10. Any one molecule's loss can relieve that, so a fast loss may only thin the layer.", "r²SCAN+rVV10": 1.2, "rev-vdW-DF2": 1.29, "optB88-vdW": 1.31}], "agreement": {"margin": 0.03, "all methods": {"on_each_member's_sign": {"agree": 2, "disagree": 0}, "on_each_pair's_order": {"agree": 1, "disagree": 0}}, "rev-vdW-DF2 against r²SCAN+rVV10": {"on_each_member's_sign": {"agree": 2, "disagree": 0}, "on_each_pair's_order": {"agree": 1, "disagree": 0}, "mean_difference": 0.135, "mean_absolute_difference_as_percent_of_the_mean_size": 21.1, "mean_absolute_difference_in_changes_between_members_as_percent_of_their_mean_size": 8.0}, "optB88-vdW against r²SCAN+rVV10": {"on_each_member's_sign": {"agree": 2, "disagree": 0}, "on_each_pair's_order": {"agree": 1, "disagree": 0}, "mean_difference": 0.2, "mean_absolute_difference_as_percent_of_the_mean_size": 31.3, "mean_absolute_difference_in_changes_between_members_as_percent_of_their_mean_size": 16.1}}}, {"quantity": "the fastest reaction's barrier from the bound molecule, in eV", "methods_and_checks": ["Each member is the first loss from one small, full layer, of a molecule from its better-held half (or of the nearest pairs, for a disulfide). A molecule's going back as it came is left out of the losses by heat. Which sorts were searched depends on what lies near those molecules, such as a proton of the face's, so a difference between members may be their packings' doing. A lower path, or another reaction altogether, may exist. Plane-wave PAW DFT on slabs in the DFT code. Learned potentials proposed the structures, r²SCAN+rVV10 converged them, and any other method is a single point on those. Energies have no zero-point terms. The fastest of the searched reactions is taken for each member, by transition-state theory at 250 °C and 10 Pa, so its sort can change along the series. No rate can exceed the gas's collisions with a site. A star marks what is bound to the surface, and an amorphous face is one small patch, whose sites may not be typical. A product can fall back until its by-product leaves, or until a further step uses it up, which is assumed to take a second. An H atom that splits off an arriving molecule on a metal is assumed not to return. This method's transition states missed our check against measurements: r²SCAN+rVV10 put 18 of 19, mostly of small molecules on silicon and metals, lower against the gas than experiments do, and was off by 0.38 eV on average (76% of their mean size, or 3.7 decades in a rate at 250 °C), and rev-vdW-DF2 by 0.30 eV (59%). A second check judged r²SCAN+rVV10's mean errors by pass marks that we fixed beforehand. Its measurements are mostly of small molecules, and its desorptions mostly of weakly bound ones, near 200 K. The 55 free-energy barriers to desorption from metals were 22% off, mostly too high, which passes, but is no better than guessing one value for all (rev-vdW-DF2 was 30% off, mostly too low, and misses). Without Au and Ag r²SCAN+rVV10's error is 32%, which would miss. The 31 on bare oxides and graphite were 18% off, which passes (rev-vdW-DF2 was 29% off, and misses). The 20 prefactors of desorption were 1.5 decades off, mostly too high, which only just passes, but is no better than guessing one value for all. The 16 free-energy barriers to a first reaction on metals were 26% off, mostly too low, which misses (rev-vdW-DF2 was 26% off, mostly too low, and misses). The 14 free-energy barriers to a layer's decomposition on metals were 51% off, mostly too high, which misses, and is no better than guessing one value for all (rev-vdW-DF2 was 50% off, and misses). The worst was four times too high, in a perfect layer that left its fragments no free site, and 3 more layers gave no value. The 10 chances that a precursor reacts at a collision were 4.2 decades off, too high in 8, which misses, and is no better than guessing one value for all (rev-vdW-DF2 was 4.0 decades off, too high in 8, and misses). About half of those references are our estimates from the dose that saturates a face, whereas the calculation is for its best site. The 12 chances that H₂ or CH₄ reacts at a collision with a metal were 1.6 decades off, too high in 12, which passes (rev-vdW-DF2 was 1.0 decades off, too high in 10, and passes). The 43 full layers' densities were 27% off, which misses. On metals the outcome was right for 42 of 43 molecules that react on heating, and 18 of 27 that leave whole, which misses. Another 5 of its slowest cases hadn't ended. No rate was checked for a precursor of Mo, Ru or Hf, on a native oxide, or for any precursor on a layer. These are calculated steps on ideal slabs, and no forecast of whether or where a film grows, even where the methods agree. A rule that we built on such steps called 22 of 50 published cases of selective deposition rightly (44%), where always saying “no selectivity” gets 25."], "members": [{"member": "H₂ [hydrogen]", "note": "C₆H₁₇N₂Si* + H₂ → SiMe₂(NMe₂)₂ + H*. In r²SCAN+rVV10 its products lie 0.83 eV above that top, which can matter more to its rate. Its cell is the wider one. The layer is crowded, in that its weakest molecule gains 0.8 eV less than a lone one in r²SCAN+rVV10. Any one molecule's loss can relieve that, so a fast loss may only thin the layer.", "r²SCAN+rVV10": 0.19, "rev-vdW-DF2": 0.35, "optB88-vdW": 0.49}, {"member": "H₂O [water]", "note": "C₆H₁₇N₂Si* + H₂O → SiMe₂(NMe₂)₂ + OH*. In r²SCAN+rVV10 its products lie 0.89 eV above that top, which can matter more to its rate. Its cell is the wider one. The layer is crowded, in that its weakest molecule gains 0.8 eV less than a lone one in r²SCAN+rVV10. Any one molecule's loss can relieve that, so a fast loss may only thin the layer.", "r²SCAN+rVV10": 1.75, "rev-vdW-DF2": 1.75, "optB88-vdW": 1.82}], "agreement": {"margin": 0.03, "all methods": {"on_each_member's_sign": {"agree": 2, "disagree": 0}, "on_each_pair's_order": {"agree": 1, "disagree": 0}}, "rev-vdW-DF2 against r²SCAN+rVV10": {"on_each_member's_sign": {"agree": 2, "disagree": 0}, "on_each_pair's_order": {"agree": 1, "disagree": 0}, "mean_difference": 0.08, "mean_absolute_difference_as_percent_of_the_mean_size": 8.2, "mean_absolute_difference_in_changes_between_members_as_percent_of_their_mean_size": 10.3}, "optB88-vdW against r²SCAN+rVV10": {"on_each_member's_sign": {"agree": 2, "disagree": 0}, "on_each_pair's_order": {"agree": 1, "disagree": 0}, "mean_difference": 0.185, "mean_absolute_difference_as_percent_of_the_mean_size": 19.1, "mean_absolute_difference_in_changes_between_members_as_percent_of_their_mean_size": 14.7}}}, {"quantity": "the fastest reaction's effective free-energy barrier G at 250 °C and 10 Pa, in eV, such that its rate for a site is (kT/h) exp(−G/kT)", "methods_and_checks": ["Each member is the first loss from one small, full layer, of a molecule from its better-held half (or of the nearest pairs, for a disulfide). A molecule's going back as it came is left out of the losses by heat. Which sorts were searched depends on what lies near those molecules, such as a proton of the face's, so a difference between members may be their packings' doing. A lower path, or another reaction altogether, may exist. Plane-wave PAW DFT on slabs in the DFT code. Learned potentials proposed the structures, r²SCAN+rVV10 converged them, and any other method is a single point on those. Energies have no zero-point terms. The fastest of the searched reactions is taken for each member, by transition-state theory at 250 °C and 10 Pa, so its sort can change along the series. No rate can exceed the gas's collisions with a site. A star marks what is bound to the surface, and an amorphous face is one small patch, whose sites may not be typical. A product can fall back until its by-product leaves, or until a further step uses it up, which is assumed to take a second. An H atom that splits off an arriving molecule on a metal is assumed not to return. This method's transition states missed our check against measurements: r²SCAN+rVV10 put 18 of 19, mostly of small molecules on silicon and metals, lower against the gas than experiments do, and was off by 0.38 eV on average (76% of their mean size, or 3.7 decades in a rate at 250 °C), and rev-vdW-DF2 by 0.30 eV (59%). A second check judged r²SCAN+rVV10's mean errors by pass marks that we fixed beforehand. Its measurements are mostly of small molecules, and its desorptions mostly of weakly bound ones, near 200 K. The 55 free-energy barriers to desorption from metals were 22% off, mostly too high, which passes, but is no better than guessing one value for all (rev-vdW-DF2 was 30% off, mostly too low, and misses). Without Au and Ag r²SCAN+rVV10's error is 32%, which would miss. The 31 on bare oxides and graphite were 18% off, which passes (rev-vdW-DF2 was 29% off, and misses). The 20 prefactors of desorption were 1.5 decades off, mostly too high, which only just passes, but is no better than guessing one value for all. The 16 free-energy barriers to a first reaction on metals were 26% off, mostly too low, which misses (rev-vdW-DF2 was 26% off, mostly too low, and misses). The 14 free-energy barriers to a layer's decomposition on metals were 51% off, mostly too high, which misses, and is no better than guessing one value for all (rev-vdW-DF2 was 50% off, and misses). The worst was four times too high, in a perfect layer that left its fragments no free site, and 3 more layers gave no value. The 10 chances that a precursor reacts at a collision were 4.2 decades off, too high in 8, which misses, and is no better than guessing one value for all (rev-vdW-DF2 was 4.0 decades off, too high in 8, and misses). About half of those references are our estimates from the dose that saturates a face, whereas the calculation is for its best site. The 12 chances that H₂ or CH₄ reacts at a collision with a metal were 1.6 decades off, too high in 12, which passes (rev-vdW-DF2 was 1.0 decades off, too high in 10, and passes). The 43 full layers' densities were 27% off, which misses. On metals the outcome was right for 42 of 43 molecules that react on heating, and 18 of 27 that leave whole, which misses. Another 5 of its slowest cases hadn't ended. No rate was checked for a precursor of Mo, Ru or Hf, on a native oxide, or for any precursor on a layer. These are calculated steps on ideal slabs, and no forecast of whether or where a film grows, even where the methods agree. A rule that we built on such steps called 22 of 50 published cases of selective deposition rightly (44%), where always saying “no selectivity” gets 25."], "members": [{"member": "H₂ [hydrogen]", "note": "C₆H₁₇N₂Si* + H₂ → SiMe₂(NMe₂)₂ + H*. In r²SCAN+rVV10 its products lie 0.83 eV above that top, which can matter more to its rate. In r²SCAN+rVV10 that rate is 10^2.0 s⁻¹. Its cell is the wider one. The layer is crowded, in that its weakest molecule gains 0.8 eV less than a lone one in r²SCAN+rVV10. Any one molecule's loss can relieve that, so a fast loss may only thin the layer.", "r²SCAN+rVV10": 1.15, "rev-vdW-DF2": 1.31, "optB88-vdW": 1.42}, {"member": "H₂O [water]", "note": "C₆H₁₇N₂Si* + H₂O → SiMe₂(NMe₂)₂ + OH*. In r²SCAN+rVV10 its products lie 0.89 eV above that top, which can matter more to its rate. In r²SCAN+rVV10 that rate is 10^-9.5 s⁻¹. Its cell is the wider one. The layer is crowded, in that its weakest molecule gains 0.8 eV less than a lone one in r²SCAN+rVV10. Any one molecule's loss can relieve that, so a fast loss may only thin the layer.", "r²SCAN+rVV10": 2.34, "rev-vdW-DF2": 2.42, "optB88-vdW": 2.44}], "agreement": {"margin": 0.05, "all methods": {"on_each_member's_sign": {"agree": 2, "disagree": 0}, "on_each_pair's_order": {"agree": 1, "disagree": 0}}, "rev-vdW-DF2 against r²SCAN+rVV10": {"on_each_member's_sign": {"agree": 2, "disagree": 0}, "on_each_pair's_order": {"agree": 1, "disagree": 0}, "mean_difference": 0.12, "mean_absolute_difference_as_percent_of_the_mean_size": 6.9, "mean_absolute_difference_in_changes_between_members_as_percent_of_their_mean_size": 6.7}, "optB88-vdW against r²SCAN+rVV10": {"on_each_member's_sign": {"agree": 2, "disagree": 0}, "on_each_pair's_order": {"agree": 1, "disagree": 0}, "mean_difference": 0.185, "mean_absolute_difference_as_percent_of_the_mean_size": 10.6, "mean_absolute_difference_in_changes_between_members_as_percent_of_their_mean_size": 14.3}}}]}